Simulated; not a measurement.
{"formula": "RbCuCdF6", "space_group": "Imma", "property": "magnetic ground state among collinear orders", "method": {"name": "r²SCAN", "program": "dft", "known_error": "On insulators without a U in our tests, it told rightly whether a magnet has a net moment or is an antiferromagnet in 124 of 135, missed measured ordered moments by 0.4 μB on average, and gave an order to 9 of 22 that really have none. Its competing phases and elements may have used any of our builds. Put on one zero, their energies agreed within 0.13 meV per atom in nine of ten, but about one magnetic run in fifty ended in another state."}, "notes": ["The moments are spins alone, and a site's is that within a sphere whose radius is about 0.4 of its atom's shortest bond.", "A label such as F3 counts that element's sites, in the structure's order."], "caution": "Some of these results are doubtful; see the notes after them.", "values": {"magnetic_order": "antiferromagnetic", "kind_of_order_is_decided_in_this_method": true, "net_moment_μB_per_formula_unit": 0.0, "site_moments_μB": {"Cu": [1.16, -1.16], "F3": [0.13, -0.13]}, "list_of_orders": [{"order": "the ground state's order (spins opposed in all of the Cu–Cu pairs at 3.65 Å and all at 6.23 Å)", "energy_meV_per_magnetic_atom": -135}, {"order": "spins opposed in all of the Cu–Cu pairs at 3.65 Å and none at 6.23 Å", "energy_meV_per_magnetic_atom": -126}, {"order": "spins opposed in half of the Cu–Cu pairs at 3.65 Å and half at 6.23 Å", "energy_meV_per_magnetic_atom": -73}, {"order": "spins opposed in none of the Cu–Cu pairs at 3.65 Å and all at 6.23 Å", "energy_meV_per_magnetic_atom": -9.6}, {"order": "parallel spins", "energy_meV_per_magnetic_atom": 0}]}, "structure": {"cell": {"a": 7.471, "b": 7.302, "c": 9.976}, "sites": [["Rb", "4e", 0, 0.25, 0.6514], ["Cu", "4a", 0, 0, 0], ["Cd", "4c", 0.25, 0.25, 0.25], ["F", "4e", 0, 0.25, 0.0389], ["F", "4e", 0, 0.25, 0.3581], ["F", "16j", 0.177, 0.0181, 0.8674]], "relaxed_in": "r²SCAN", "starting_structure": "a calculated one from the Alexandria database"}, "ground_state": {"method": "r²SCAN", "program": "dft", "energy_above_hull_meV_per_atom": 6}, "notes_on_the_results": {"notes": ["By their coarse meshes of k-points, the list's energies can be several meV off.", "Spins are opposed in all of the Cu–Cu pairs at 3.65 Å. The spins form alternating (011) layers, 2.9 Å apart. The pairs that F bridges at over 140° are Cu–F–Cu at 3.65 Å (156°), all opposed.", "This is the lowest state found from 16 collinear starts. The list's distances and energies, per Cu, are from rougher runs with fewer k-points, on one structure close to the final one. With the two compared states relaxed and with the full k-points, this state lies 107 meV per Cu below parallel spins. The list leaves out further states, from −4.9 up.", "Without a U, the gap in r²SCAN of a compound with moments on an open d shell can be several times too narrow."]}}